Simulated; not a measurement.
{"formula": "Tl3CuCd2F9", "space_group": "C2/m", "property": "electric field gradients and quadrupole couplings", "method": {"name": "r²SCAN+U (U = 3 eV on Cu)", "program": "dft", "known_error": "In our tests on 74 crystals, none a known magnet or with a U, 83 quadrupole couplings lay typically 10% from the measured ones, but small ones can be far off, and in four salts with nearly degenerate d orbitals Fe's Mössbauer splittings were mostly 1.6 to 3 times too large."}, "notes": ["The gradients are for atoms at rest. Vzz is the tensor's principal value of largest size. A coupling is the size of eQVzz/h, for the isotope's tabulated quadrupole moment Q (Stone, IAEA, INDC(NDS)-0833, 2021). A site's number counts its element's sites in the structure's order.", "Spin–orbit coupling is left out, which can move the gradients at and beside Tl. In our tests it moved some heavy elements' by next to nothing, and Bi's in Bi₂Se₃ by over half.", "We haven't compared a gradient at Tl1 and Tl2 with measurement, so the known error doesn't cover it.", "The gradients are those of the magnetic state, whose order, uneven filling of the orbitals or slight distortion can give a site a gradient or an asymmetry that the structure's symmetry forbids. Where it makes a site's atoms differ, the largest is given. An NQR line leaves out the hyperfine field of that order, which would split it.", "The remaining notes are on the crystal's structure and ground state.", "In our tests on five chlorides and bromides, the gap in r²SCAN with a U was up to 1.5 eV too narrow. We have tested no fluoride, whose gap may be several eV too narrow.", "r²SCAN+U can choose the wrong magnetic order, or give one to a crystal that really has none.", "Where Cu is beyond divalent, the gap and the moments can be false: r²SCAN with a U gave both to LaCuO₃, whose films are paramagnetic metals (Wang et al., arXiv:2504.07369, 2025).", "With a U, an order of the d orbitals can distort a crystal far more than it really does."], "caution": "The crystal's structure or ground state is in some doubt; see the notes after the results.", "values": {"sites": {"Tl1": {"Vzz_1e21_V_per_m2": -3.01, "asymmetry": 0.11}, "Tl2": {"Vzz_1e21_V_per_m2": -1.45, "asymmetry": 0.71}, "Cu": {"Vzz_1e21_V_per_m2": 28.9, "asymmetry": 0.01, "Vzz_axis": "towards a neighbouring F", "isotope": "63Cu", "quadrupole_coupling_size_MHz": 154, "highest_NQR_line_MHz": 76.8}, "Cd": {"Vzz_1e21_V_per_m2": 2.27, "asymmetry": 0.18}, "F1": {"Vzz_1e21_V_per_m2": 7.54, "asymmetry": 0.04}, "F2": {"Vzz_1e21_V_per_m2": 7.53, "asymmetry": 0.05}, "F3": {"Vzz_1e21_V_per_m2": 10.9, "asymmetry": 0.02}, "F4": {"Vzz_1e21_V_per_m2": 7.88, "asymmetry": 0.02}}}, "structure": {"cell": {"a": 10.431, "b": 6.126, "c": 7.465, "beta": 91.49}, "sites": [["Tl", "2a", 0, 0, 0], ["Tl", "4i", 0.3354, 0, 0.3327], ["Cu", "2c", 0, 0, 0.5], ["Cd", "4i", 0.3296, 0, 0.8202], ["F", "2b", 0, 0.5, 0], ["F", "4e", 0.25, 0.25, 0], ["F", "4i", 0.1397, 0, 0.668], ["F", "8j", 0.0935, 0.241, 0.3522]], "relaxed_in": "r²SCAN+U (U = 3 eV on Cu)", "starting_structure": "a calculated one from the Alexandria database"}, "ground_state": {"method": "r²SCAN+U", "program": "dft", "energy_above_hull_meV_per_atom": 9, "magnetic_order": "antiferromagnetic"}, "notes_on_the_results": {"notes": ["By Löwdin's projections, Cu's d orbitals hold 9.14 electrons, and dxy + dx²−y² − (dxz + dyz)/2 − dz² is +0.81, with z along the axis of Vzz. These counts move charge from anions to cations, so they compare only between sites with like neighbours, and to about 0.03 electron. A positive imbalance makes Vzz more positive, but uneven p orbitals, which aren't counted, often outweigh it.", "The remaining notes are on the crystal's structure and ground state.", "The crystal's relaxation began in space group P-3m1 with 15 atoms in the primitive cell, and didn't keep that symmetry.", "The electrons with a U may settle in several states, and this is the lowest that a search found in this cell."]}, "run_times": {"this_property": ["r²SCAN+U single point with electric field gradients (30 atoms, 72 k-points, spin-polarised): 94 s on 16 vCPUs (Intel Xeon).", "r²SCAN+U single point (30 atoms, 72 k-points, spin-polarised): 82 s on 16 vCPUs (Intel Xeon).", "Together these used 47 vCPU-minutes."]}}